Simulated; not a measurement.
{"formula": "GeSi2As3", "space_group": "C2/m", "property": "point defect", "of": {"defect": "Si vacancy", "site": ["Si", "4i", 0.262, 0, 0.7066]}, "method": {"name": "HSE06 supercell at one k-point, with the atoms held where r²SCAN+rVV10 left them after a search in PBEsol, and corrected for its size", "program": "VASP 6.6.1, with our DFT code for the band gap and the permittivities, and pydefect 0.10.1 for the correction"}, "notes": ["Charges from +2 to −2 were calculated, in a supercell of 48 atoms whose images lie 9.8 Å apart. There, at one mean-value k-point, away from Γ, VASP relaxed 18 defect structures with PBEsol, and then, with r²SCAN+rVV10, the best at each charge that the defect held. A relaxation stops, often at its first step in the second functional, once it is predicted to gain under 4 meV more in the first or 8 meV in the second, and that gain is counted. One that runs out of steps may have up to 50 meV left. The size correction (after Kumagai and Oba) uses a static permittivity of 8.8 to 12.5 by axis. Of two sites it is on the one that is lowest at a charge of 0, by 0.13 eV in PBEsol. Its other charges were started only there, and on another site its levels may differ."], "caution": "Some of these results are doubtful; see the notes after them.", "values": {"host_band_gap_eV": 1.25, "further_charges_may_be_stable": true}, "structure": {"cell": {"a": 16.132, "b": 3.707, "c": 9.63, "beta": 105.05}, "sites": [["Ge", "4i", 0.0682, 0, 0.0923], ["Si", "4i", 0.262, 0, 0.7066], ["Si", "4i", 0.3683, 0, 0.582], ["As", "4i", 0.0388, 0, 0.3325], ["As", "4i", 0.3344, 0, 0.3269], ["As", "4i", 0.3426, 0, 0.9507]], "relaxed_in": "r²SCAN+rVV10", "starting_structure": "a calculated one from the Open Quantum Materials Database"}, "ground_state": {"method": "r²SCAN+rVV10", "program": "our DFT code", "energy_above_hull_meV_per_atom": 0, "magnetic_order": "none"}, "notes_on_the_results": {"notes": ["VASP then ran HSE06 on four of the defect's structures and on the perfect cell, with the atoms held. Those are the states that were stable in r²SCAN or might become so, and the hybrid hasn't tested any other charge. The valence-band top is the perfect cell's highest level, moved by r²SCAN's step from its k-point to the true top, and the gap of 1.3 eV is HSE06's by our DFT code.", "As the Fermi level rises through the gap, the defect's charge goes from 0 to −1, then −2. (0/−1) lies 0.65 eV above the valence-band top and 0.61 eV below the conduction-band bottom. (−1/−2) lies 0.91 eV above the valence-band top and 0.34 eV below the conduction-band bottom. No positive state was found to be stable in the gap (though the crossing (+1/0) lies only 0.27 eV inside the valence band).", "Counting from the valence-band top, the study from r²SCAN+rVV10's energies, in the same gap, has (0/−1) at 0.53 eV; (−1/−2) at 0.83 eV.", "At a charge of 0, one As atom nearby moves 2.2 Å, into the empty site, and then has 1 Si at 2.43 Å and 2 As at 2.46 to 2.50 Å, and 6 atoms have between them formed 1 As–Si bond of 2.43 Å, 2 As–As bonds of 2.46 to 2.50 Å and 1 Ge–Ge bond of 2.83 Å. At a charge of −1, with one unpaired electron and 42% of the atoms' spin on two Ge, one As atom nearby moves 2.1 Å, into the empty site, and then has 1 Si at 2.42 Å and 2 As at 2.48 to 2.52 Å. At a charge of −2, one As atom nearby moves 2.1 Å, into the empty site, and then has 1 Si at 2.42 Å and 2 As at 2.50 to 2.54 Å.", "At a charge of 0, −1 and −2 it has in effect become As on Si's site beside a vacancy of As. No barrier to that change was calculated, so a plain vacancy may persist, with other levels. Only the nearest neighbours are listed, so longer bonds may be left out.", "The study in r²SCAN has these doubts, which the hybrid hasn't tested. Two or more of the vacancy's holes can bond the anions around it in many ways, and the search began from few of those. In our tests on cations' vacancies a wider one lowered some states by over 1 eV, and changed the stable charges of 25 of 38, mostly by adding a positive one low in the gap. So at the charges that hold that many holes the energy may be too high, and a stable charge or a level may be missing or wrong.", "The remaining notes are on the crystal's structure and ground state.", "At its size, the gap in r²SCAN+rVV10 is typically 20 to 40% too narrow, by our tests, and can be under half the real one."], "on_the_method": {"known_error": "This sort of defect wasn't checked systematically, but donors' levels deeper than 0.1 eV were 0.3 eV from measured ones on average, and anion vacancies' 0.5 eV."}}, "run_times": {"this_property": ["Our DFT code, r²SCAN single point, 2 runs (12 atoms): 7 s (36 k-points) and 13 s (144 k-points) on 4 vCPUs (AMD EPYC).", "Our DFT code, r²SCAN single point with band energies (12 atoms, 36 k-points, bands at 90 k-points): 5 s on 16 vCPUs (AMD EPYC).", "Our DFT code, r²SCAN single point with band energies, 2 runs (12 atoms, 36 k-points): 13 s (bands at 32 k-points) and 16 s (bands at 45 k-points) on 4 vCPUs (AMD EPYC).", "Our DFT code, HSE06 single point with band energies (12 atoms, 60 k-points, bands at 4 k-points): 2.5 min on 16 vCPUs (AMD EPYC).", "Our DFT code, r²SCAN single point with band energies (12 atoms, 81 k-points, bands at 4 k-points): 12 s on 4 vCPUs (AMD EPYC).", "Our DFT code, r²SCAN DFPT Γ-point phonons, permittivity and Born charges with their ground state (12 atoms, 96 k-points, further k-points of its own for the field's response): 1.9 min on 16 vCPUs (AMD EPYC).", "pydefect, finite-size charge corrections, 20 runs: 2 to 3 s each on 4 vCPUs, summing to 42 s.", "Its runs, timed or not, include those on the perfect crystal, and the semilocal search for the defect's structures."]}}